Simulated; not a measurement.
{"formula": "Rb2OsBr6", "space_group": "I4/mmm", "property": "band gap", "method": {"name": "HSE06, without phonons or spin–orbit coupling", "program": "dft", "known_error": "In our one test on a magnet of a 4d or 5d metal HSE06's gap was about 2 eV wider than the measured one, and in 44 magnetic insulators of 3d metals it missed by 0.7 eV on average."}, "notes": ["Whether the gap is direct is judged in the zone of the magnetic cell, which is twice as large as the crystal's primitive cell and folds its bands.", "HSE06 with spin–orbit coupling isn't set up here for magnets.", "Spin–orbit coupling, which is left out, may change this gap.", "The remaining notes are on the crystal's structure and ground state.", "The ground state's two gaps alone don't show whether spin–orbit coupling has inverted the bands.", "The magnetic orders were compared without spin–orbit coupling, which is strong on Os, and can change which is lowest.", "r²SCAN+rVV10 can choose the wrong magnetic order, or give one to a crystal that really has none."], "caution": "The crystal's structure or ground state is in some doubt; see the notes after the results.", "values": {"band_gap_eV": 1.38, "gap_type": "indirect", "least_direct_gap_eV": 1.47, "band_gap_with_spin_orbit_eV": null}, "structure": {"cell": {"a": 7.491, "c": 9.884}, "sites": [["Rb", "4d", 0, 0.5, 0.25], ["Os", "2a", 0, 0, 0], ["Br", "4e", 0, 0, 0.249], ["Br", "8h", 0.2368, 0.2368, 0]], "relaxed_in": "r²SCAN+rVV10", "starting_structure": "a calculated one, made by putting other elements into a structure from the Materials Project or the Crystallography Open Database and relaxing it with the learned potential PET-OMat"}, "ground_state": {"method": "r²SCAN+rVV10", "program": "dft", "energy_above_hull_meV_per_atom": 0, "band_gap_eV": 0.28, "band_gap_with_spin_orbit_eV": 0.09, "magnetic_order": "antiferromagnetic"}, "notes_on_the_results": {"notes": ["The remaining notes are on the crystal's structure and ground state.", "The crystal's relaxation began in space group Fm-3m with 9 atoms in the primitive cell, and didn't keep that symmetry.", "By the formula's charges, its Os has four 5d electrons, and in an octahedron spin–orbit coupling usually leaves such an ion with no moment (J = 0). So the real crystal may well have no moments on Os, and no order of them. In our tests K₂OsBr₆ and Ba₂YIrO₆ kept their moments even with the coupling, though both are really non-magnetic (Warzanowski et al., doi:10.1103/PhysRevB.108.125120, 2023; and Hammerath et al., arXiv:1707.06027, 2017)."]}, "run_times": {"this_property": ["HSE06 single point with band energies (18 atoms, 3×3×3 k-mesh, bands at 5 k-points, spin-polarised): 34 s on 16 vCPUs (AMD EPYC)."]}}